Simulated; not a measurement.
{"formula": "Sr2RuO4", "space_group": "I4/mmm", "property": "relaxed structure and ground state", "method": {"name": "r²SCAN+D3", "program": "dft", "in_general": "The crystal is relaxed with density functional theory in a plane-wave PAW code, using r²SCAN+D3, with spin. That is r²SCAN, a meta-GGA functional, with the D3(BJ) correction for dispersion forces. DFT starts from a learned potential's guess (PET-MAD or PET-OMat) where that lies near the starting structure, and from the starting structure too where the guess goes far. A few collinear magnetic orders are tried wherever a moment survives, and the relaxation keeps the starting symmetry unless such an order lowers it. All this is at 0 K, for perfectly ordered crystals, without zero-point energy, spin–orbit coupling or a Hubbard U. D3 adds an attraction between pairs of atoms, whose strength goes by their elements and their numbers of neighbours. It is used with Becke–Johnson damping and without its three-body term. D4 has one, but its pair terms differ too, since they depend on charges and have other fitted numbers. In the binding between layers, chains or molecules, that difference outweighed the triples in about half of 38 crystals that we compared. For some elements the pairs' strength can change abruptly with the number of neighbours, which put steps of up to 75 meV per atom in the energies of their measured crystals as we scaled the cells. Such steps turned up with Cr, Mn, Fe, Co, Ni, Ge, Mo, Tc, Ru, Pd, In, Sn, W, Re, Tl and Pb, though seldom with some of them.", "caveats": ["The ground state's runs didn't search the filling of the open d or f shell, so a state of lower energy, perhaps with a gap, may have been missed."]}, "notes": ["The Ru ions lie on a symmetry axis with their d level partly filled, and no run started from a Jahn–Teller distortion that alternates from ion to ion. So r²SCAN+D3 could have missed a gap that needs such a distortion, or an order of the orbitals or charges.", "The dispersion term of r²SCAN+D3 can change abruptly with an atom's number of neighbours. As we scaled measured crystals' cells, this put steps of up to 7 meV per atom in the energies of some with Ru. We didn't check this crystal or its elements' references for such a step. One could make its cell and energy wrong."], "values": {"volume_Å3_per_atom": 13.59, "density_g_per_cm3": 5.94, "formation_energy_eV_per_atom": -2.4, "band_gap_eV": 0.0, "magnetic_order": "ferromagnetic", "net_spin_moment_μB_per_formula_unit": 2.0, "largest_atomic_spin_moment_μB": 1.09}, "structure": {"cell": {"a": 3.879, "c": 12.646}, "sites": [["Sr", "4e", 0, 0, 0.3537], ["Ru", "2a", 0, 0, 0], ["O", "4c", 0, 0.5, 0], ["O", "4e", 0, 0, 0.1621]], "relaxed_in": "r²SCAN+D3", "starting_structure": "a measured one from the Crystallography Open Database", "before_relaxation": {"space_group": "I4/mmm", "cell": {"a": 3.871, "c": 12.702}, "sites": [["Sr", "4e", 0, 0, 0.3538], ["Ru", "2a", 0, 0, 0], ["O", "4c", 0, 0.5, 0], ["O", "4e", 0, 0, 0.163]]}}, "measured": ["Measured at an unlisted temperature: a = 3.871 Å and c = 12.702 Å (Miwa et al., Journal of the European Ceramic Society, 2007; COD 1542588). The relaxed volume is the same. In the measured cell, the relaxed fractional coordinates put every atom within 0.02 Å of its measured place."], "notes_on_the_results": {"notes": ["Relaxed Sr₂RuO₄: space group I4/mmm, 7 atoms in the primitive cell, 13.59 Å³ per atom, 5.94 g/cm³", "Neighbours: Sr has 9 O (1 at 2.42, 4 at 2.68 and 4 at 2.75 Å). Ru has 6 O (4 at 1.94 and 2 at 2.05 Å) [RuO₆ octahedron]. O1 has 2 Ru at 1.94 Å (180° apart) and 4 Sr at 2.68 Å. O2 has 1 Ru at 2.05 Å and 5 Sr (1 at 2.42 and 4 at 2.75 Å). The shortest Sr–Ru distance is 3.31 Å, Sr–Sr 3.70 Å and Ru–Ru 3.88 Å.", "Formation energy: −2.400 eV per atom, from fcc Sr (space group Fm-3m, ferromagnetic in r²SCAN+D3, unlike the real metal; the moments lower it by about 8 meV per atom), hcp Ru (space group P6_3/mmc) and O₂ molecules.", "Magnetism: undecided, since the lowest states are too close to rank with confidence. One has opposed spins and no net moment, and the results here are for another, which is ferromagnetic, with a net moment of 2.00 μB per formula unit (μ₀M = 0.245 T). The pairs that O bridges at over 140° are Ru–O–Ru at 3.88 Å (180°). The moments within atomic spheres, whose radii are about 0.4 of each atom's shortest bond and so grow with it, are Ru 1.09, O1 0.20, O2 0.04 μB.", "This is the lowest state found from six collinear starts. On the structure relaxed from parallel spins, rougher runs with fewer k-points give the states these energies in meV per Ru, by the share of Ru–Ru pairs that are opposed: parallel, 0; none at 3.88 Å and all at 6.89 Å, +2.9; 1/4 at 3.88 Å and 1/4 at 6.89 Å, +8.9; half at 3.88 Å and half at 6.89 Å, +51; all at 3.88 Å and half at 6.89 Å (0.7 μB on Ru), +140. With the full k-points, and relaxed only where that promised a gain, the best other state lies 2.2 meV per Ru higher. The list leaves out the state without moments, which lies at +197.", "Band gap (r²SCAN+D3): none, so it is a metal. Its electrons could fill whole bands, but these overlap the next by at least 1.74 eV. The density of states at the Fermi level, averaged over about 0.1 eV, is 0.21 per eV per atom. Its spin polarisation is 99%, in favour of the minority spin. It is a half-metal: the majority spin has a gap of 0.30 eV, with the Fermi level 0.16 eV above the gap's lower edge."]}, "run_times": {"this_calculation": ["r²SCAN+D3 single point, 9 runs: from 3 s (7 atoms, 243 k-points, light settings) to 49 s (14 atoms, 128 k-points, spin-polarised, light settings) on 4 vCPUs (Intel Xeon), summing to 2.9 min.", "r²SCAN+D3 single point, 6 runs (spin-polarised): from 6 s (14 atoms, 144 k-points, light settings) to 1.7 min (28 atoms, 400 k-points) on 16 vCPUs, summing to 3.2 min.", "r²SCAN+D3 relaxation, 5 runs (spin-polarised): from 17 s (7 atoms, 400 k-points, 7 steps) to 2.0 min (14 atoms, 540 k-points, 5 steps) on 16 vCPUs (AMD EPYC), summing to 5.5 min.", "r²SCAN+D3 single point with band energies, 2 runs (7 atoms, 1,600 k-points, spin-polarised): 9 s (bands at 7 k-points) and 37 s (bands at 210 k-points) on 16 vCPUs (AMD EPYC).", "s-dftd3, D3 dispersion energies at several volumes (7 atoms): 1 s on 4 vCPUs (AMD EPYC).", "Together these used 2.7 vCPU-hours."]}}